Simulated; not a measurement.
{"formula": "Au5AlSn2", "space_group": "C2/m", "property": "Mössbauer parameters", "of": {"nucleus": "197Au"}, "method": {"name": "r²SCAN", "program": "dft", "known_error": "Those of linear gold(I) were 11 to 38% too small, and those of square-planar gold(III) up to 1.9 mm/s off, most of all where the measured one is near zero."}, "notes": ["Spin–orbit coupling is left out, which can move the gradients at and beside Au and Sn. In our tests it moved some heavy elements' by next to nothing, and Bi's in Bi₂Se₃ by over half.", "Where the asymmetry is near 1, the signs and Vzz's axis say little.", "The line was fitted to shifts from −1.47 to +2.45 mm/s, so one outside that range may be further off."], "structure": {"cell": {"a": 9.05, "b": 7.046, "c": 5.181, "beta": 98.07}, "sites": [["Au", "2a", 0, 0, 0], ["Au", "8j", 0.119, 0.3001, 0.3236], ["Al", "2c", 0, 0, 0.5], ["Sn", "4i", 0.326, 0, 0.1615]], "relaxed_in": "r²SCAN", "starting_structure": "a calculated one from the Alexandria database"}, "values": {"sites": {"Au1": {"isomer_shift_mm_per_s": null, "quadrupole_splitting_mm_per_s": 2.66, "Vzz_1e21_V_per_m2": 24.6, "asymmetry": 0.35, "Vzz_axis": "at 65° to its shortest bond (to Al)"}, "Au2": {"isomer_shift_mm_per_s": null, "quadrupole_splitting_mm_per_s": 1.27, "Vzz_1e21_V_per_m2": 10.4, "asymmetry": 0.98}}}, "ground_state": {"method": "r²SCAN", "program": "dft", "energy_above_hull_meV_per_atom": 115, "magnetic_order": "none"}, "notes_on_the_results": {"notes": ["The parameters are for atoms at rest. Velocities are for the γ ray of 77.3 keV. The splitting has the sign of eQVzz, for the ground level's tabulated quadrupole moment Q of +547 mb (Stone, IAEA, INDC(NDS)-0833, 2021). A site's number counts its element's sites in the structure's order.", "At Au1 the isomer shift comes out as +2.73 mm/s.", "At Au2 the isomer shift comes out as +2.49 mm/s.", "At Au2 the asymmetry is so near 1 that the quadrupole splitting and Vzz have no sign.", "By Löwdin's projections in the DFT code, Au1's d orbitals hold 9.67 electrons, and dxy + dx²−y² − (dxz + dyz)/2 − dz² is −0.01, with z along the axis of Vzz; Au2's d orbitals hold 9.67 electrons, and dxy + dx²−y² − (dxz + dyz)/2 − dz² is +0.03, with z along the axis of Vzz. These counts move charge from anions to cations, so they compare only between sites with like neighbours, and to about 0.03 electron. A positive imbalance makes Vzz more positive, but uneven p orbitals, which aren't counted, often outweigh it.", "The isomer shift is against a source in Pt, from the density at the nucleus by a straight line that is fitted to the measured shifts of 12 sites. It misses those by nearly a fifth of their range, so the shift isn't given as a value."]}, "run_times": {"this_property": ["r²SCAN single point with electric field gradients (8 atoms, 2,548 k-points): 53 s on 16 vCPUs (Intel Xeon).", "r²SCAN single point with electric field gradients on a coarser k-mesh as a check (8 atoms, 1,200 k-points): 1.9 min on 4 vCPUs (Intel Xeon).", "r²SCAN single point (8 atoms, 600 k-points): 11 s on 16 vCPUs (AMD EPYC).", "Together these used 25 vCPU-minutes."]}}